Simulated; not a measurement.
{"material": "amorphous Si₅₉C₄₁ at 2.500 g/cm³", "nominal_atomic_percent": {"C": 41.0, "Si": 59.0}, "how_its_cells_were_made": "Learned potentials (NEPs) cooled 6 melts of about 100 atoms (starting temperature 3400 to 3700 K) at 120 to 500 K/ps, at the stated density. Of several coolings of each, the amorphous one of lowest energy was annealed by the learned potential PET-MAD. The amorphous ones were 6 from the NEP fitted to PBEsol. VASP, in r²SCAN+rVV10 without spin, then relaxed each glass's atoms at 0 K. Springs hindered gas molecules from forming while it was hot. The density is an input. So fast a quench leaves far more dangling bonds than a real film has, and the composition may really crystallise or unmix.", "cell": "Number 3 of 6. One cell's values scatter about the glass's.", "atoms_in_the_cell": {"C": 41, "Si": 59}, "structure": {"method": "A learned potential's quench, last relaxed in r²SCAN+rVV10 by our DFT code.", "cubic_cell_side_angstrom": 11.26, "positions_angstrom": {"C": [[10.67, 6.22, 1.96], [4.23, 8.1, 2.12], [0.63, 7.73, 6.51], [6.72, 8.63, 1.04], [2.74, 6.54, 8.54], [5.64, 7.61, 7.7], [8.05, 6.08, 8.97], [6.76, 4.08, 11.17], [2.54, 10.38, 4.35], [0.41, 10.2, 9.29], [9.71, 9.79, 11.16], [3.57, 7.64, 5.37], [5.36, 4.51, 8.03], [7.26, 4.01, 5.64], [1.6, 7.78, 0.25], [5.3, 10.43, 5.63], [8.11, 1.0, 0.93], [2.84, 9.5, 7.38], [9.56, 4.44, 11.08], [9.3, 0.49, 8.08], [11.01, 2.2, 9.34], [0.52, 1.27, 3.94], [10.8, 7.1, 9.92], [7.85, 1.45, 10.91], [0.05, 8.97, 6.56], [2.92, 0.91, 9.22], [8.87, 8.78, 8.11], [5.44, 6.69, 10.24], [1.12, 0.69, 6.91], [4.13, 9.15, 10.23], [10.5, 3.03, 6.34], [1.43, 4.9, 11.04], [11.11, 9.38, 3.13], [2.43, 3.64, 7.27], [6.23, 1.3, 7.06], [3.48, 1.62, 5.68], [2.36, 5.73, 2.83], [6.27, 1.74, 3.76], [8.41, 3.98, 2.78], [8.15, 3.17, 8.52], [9.89, 5.85, 4.89]], "Si": [[6.28, 6.11, 8.67], [8.62, 10.77, 4.95], [5.82, 7.14, 1.93], [9.81, 0.13, 1.09], [6.95, 8.94, 8.37], [5.76, 10.77, 7.48], [9.45, 9.03, 6.29], [5.55, 9.83, 2.21], [0.12, 8.81, 10.64], [3.86, 1.99, 10.49], [6.61, 0.72, 2.25], [6.29, 2.82, 8.24], [9.5, 7.02, 8.52], [7.27, 3.25, 4.0], [9.73, 10.2, 9.1], [2.45, 7.66, 6.97], [0.0, 3.56, 10.77], [5.59, 4.64, 6.15], [4.22, 7.54, 9.14], [1.84, 0.67, 5.14], [2.61, 1.72, 7.44], [8.61, 3.25, 6.64], [1.54, 9.11, 3.49], [5.99, 8.52, 10.57], [3.17, 8.74, 0.67], [10.85, 1.59, 7.51], [5.28, 1.07, 5.36], [0.45, 1.61, 0.72], [1.22, 6.13, 1.41], [10.05, 7.96, 2.68], [6.54, 9.76, 4.38], [3.04, 7.33, 3.49], [5.38, 5.39, 0.27], [3.65, 9.56, 5.62], [3.79, 10.4, 8.8], [8.1, 0.99, 6.67], [1.37, 6.53, 10.01], [8.61, 8.47, 0.83], [3.23, 4.24, 10.83], [10.46, 11.1, 3.38], [3.51, 3.51, 5.58], [8.2, 4.51, 9.78], [2.25, 4.11, 3.64], [11.2, 3.01, 4.49], [0.75, 4.16, 6.57], [6.19, 2.36, 10.58], [8.92, 7.35, 4.72], [10.01, 4.83, 3.34], [9.08, 1.79, 9.39], [3.23, 10.93, 2.55], [1.0, 0.72, 9.91], [10.85, 6.17, 6.43], [6.69, 7.43, 4.16], [3.47, 4.71, 8.46], [8.24, 3.92, 1.04], [1.12, 10.18, 7.53], [5.26, 6.98, 5.93], [9.81, 6.34, 0.21], [1.81, 1.79, 2.58]]}}, "density": {"method": "It's an input.", "g_per_cm3": 2.5}, "pressure": {"method": "The static pressure at that density, in r²SCAN+rVV10 by our DFT code.", "known_error": "It was within 1.5 GPa of VASP's in 19 films. It depends on the quench, and isn't a prediction of a deposited film's stress.", "gpa": -7.6}, "thermal_conductivity": {"method": "Calculated by the harmonic theory of Allen and Feldman, in r²SCAN+rVV10 without spin, by our plane-wave PAW DFT code. That relaxed the cell's atoms again at its volume, to 0.003 eV/Å, and found its force constants by perturbation theory, at 500 eV and the k-point (¼, ¼, ¼). They were interpolated to 4×4×4 wavevectors. The long-ranged forces of the Born charges are left out in this cell, where the filled and empty levels at that k-point, which may be a defect's, lie within 0.5 eV, and the levels there are smeared by 0.05 eV. A mode's diffusivity sums its couplings to the others by the heat flux, and we gave that sum's delta function a Gaussian's standard deviation of 1.5 meV, which is four spacings of the lower half of the modes. The modes have Bose–Einstein statistics, and the structure is frozen at every temperature. Anharmonicity, the long free paths of sound waves, any electrons' heat and a film's interfaces are left out.", "known_error": "It failed its check, and can read far too low. For 17 films of silicon nitride, silicon and carbon at room temperature, it gave a median 0.7 of the measured value, and 0.4 to 1.0 for eight in ten. It told them apart no better than one constant does. Hydrogenated silicon came out at a third of the measured value, and a bulk diamond-like carbon at under a tenth. Three carbon films read 0.8 to 1.5 at room temperature, and 0.4 to 0.9 at 100 K.", "cautions": ["Some of these results are doubtful; see the notes after them."], "at_300_k_w_per_m_k": 1.02, "along_x_y_and_z_at_300_k_w_per_m_k": [1.09, 1.01, 0.958], "by_temperature_w_per_m_k": {"100 K": 0.465, "150 K": 0.701, "200 K": 0.855, "250 K": 0.954, "300 K": 1.02, "400 K": 1.1, "500 K": 1.14, "600 K": 1.16}, "notes_on_the_results": {"cautions": ["In this cell, halving or doubling the Gaussian changes the value at 100 K by 19%."]}}, "run_times": ["r²SCAN+rVV10 relaxation, perturbation theory and Allen–Feldman sums in our DFT code (100 atoms): 421 s on 16 vCPUs (AMD EPYC)."]}